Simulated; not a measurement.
{"formula": "Rb2GeTe3", "space_group": "C2/m", "property": "orbital make-up of the electronic states", "method": {"name": "r²SCAN+rVV10, with Löwdin's projections of the states", "program": "our DFT code", "known_error": "In our tests on 61 crystals, our DFT code and VASP agreed within 0.05 eV on a centre and 1 point on a share nine times in ten, but another choice of orbitals often changes a share by 10 to 60% of itself, and typically moves a centre by 0.1 eV, or by 0.3 for an early metal's d and 0.7 for a metal's p."}, "notes": ["Our DFT code projects the states on free atoms' orbitals, made orthogonal by Löwdin's method, and our own script averages over energy, so counts and shares are approximate.", "A shell's centre is the mean energy of the middle 80% of its filled states, over all its element's atoms, and its marks are the means around their 10% and 90% points. Its count includes its share of the bonds, so a formally empty shell has one too.", "Energies are from the valence-band top, and states are counted down to −17 eV. A shell may have gaps between its marks, so its centre is a mean and needn't be a level. Weight in a distant band can pull a mark far out, and the centre too.", "The shares of the highest filled and the lowest empty state are means over any states that are degenerate with them. Those within 0.3 eV can differ, since a flatter band nearby can outweigh that state.", "The rest of the states lies in shells that aren't named, such as most elements' outer s, or in no orbital, as between the atoms. Most metals' empty p shells aren't projected on, so their neighbours' counts and shares take in part of that weight.", "These states are calculated without spin–orbit coupling, which would split Rb 4p and Te 5p.", "The remaining notes are on the crystal's structure and ground state.", "Without spin–orbit coupling, a narrow gap in r²SCAN+rVV10 of a compound of Sb, Te, Hg or Tl can be too wide as well as too narrow.", "With spin–orbit coupling a gap in r²SCAN+rVV10 is usually too narrow, so it needn't be nearer the real one than the gap without."], "structure": {"cell": {"a": 14.567, "b": 7.576, "c": 10.563, "beta": 122.74}, "sites": [["Rb", "4i", 0.094, 0, 0.3764], ["Rb", "4i", 0.3084, 0, 0.1729], ["Ge", "4i", 0.3794, 0, 0.8103], ["Te", "4g", 0, 0.2437, 0], ["Te", "4i", 0.1922, 0, 0.7719], ["Te", "4i", 0.3937, 0, 0.5816]], "relaxed_in": "r²SCAN+rVV10", "starting_structure": "a calculated one, made by putting other elements into a structure from the Materials Project or the Crystallography Open Database and relaxing it with the learned potential PET-OMat"}, "values": {"filled_shells": {"Rb 4p": {"electrons_per_atom": 6.0, "centre_eV": -10.94, "lower_mark_eV": -11.1, "upper_mark_eV": -10.7}, "Ge 4s": {"electrons_per_atom": 1.4, "centre_eV": -9.11, "lower_mark_eV": -12.4, "upper_mark_eV": -6.5}, "Ge 4p": {"electrons_per_atom": 2.5, "centre_eV": null, "lower_mark_eV": null, "upper_mark_eV": -2.1}, "Te 5s": {"electrons_per_atom": 1.8, "centre_eV": -10.08, "lower_mark_eV": -11.9, "upper_mark_eV": -6.2}, "Te 5p": {"electrons_per_atom": 4.6, "centre_eV": -1.4, "lower_mark_eV": -4.2, "upper_mark_eV": -0.3}}, "shares_within_0.3_eV_of_the_valence_band_top_percent": {"Te 5p": 97, "the rest": 2}, "shares_within_0.3_eV_of_the_conduction_band_bottom_percent": {"Te 5p": 52, "Ge 4s": 22, "Ge 4p": 11, "the rest": 14}, "shares_of_the_highest_filled_state_percent": {"Te 5p": 97, "the rest": 2}, "shares_of_the_lowest_empty_state_percent": {"Te 5p": 48, "Ge 4s": 23, "Ge 4p": 11, "the rest": 19}}, "ground_state": {"method": "r²SCAN+rVV10", "program": "our DFT code", "energy_above_hull_meV_per_atom": 23, "magnetic_order": "none"}, "notes_on_the_results": {"notes": ["Part of Ge 4p lies far down, among the s bands, which pull its lower mark down to −10.5 eV, and can pull its centre too, which comes out at −4.39 eV, so neither is given as a value.", "The highest energy at which Rb 4p holds most of the states is −10.64 eV, with no empty range between that and the next filled states."]}, "run_times": {"this_property": ["Our DFT code, r²SCAN+rVV10 single point with density of states (12 atoms, 5×5×5 k-mesh, 9×9×9 k-mesh for the density of states): 1.8 min on 16 vCPUs (Intel Xeon)."]}}